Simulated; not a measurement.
{"formula": "Zn3Mn9O16", "space_group": "P-4m2", "property": "lattice thermal conductivity", "of": {"temperature_K": 300}, "method": {"name": "the phonons' Boltzmann equation with three-phonon, four-phonon and isotope scattering but none by spins, and wave-like tunnelling between branches, on forces from r²SCAN+U", "program": "The DFT code, phono3py 4.13 and FourPhonon 1.3, with our own scripts for the force constants", "known_error": "In our test of r²SCAN near 300 K on 44 crystals that are bonded in three dimensions, it lay typically 13% above single crystals' measured values and 50% above polycrystals', and one in ten was off by a factor of 2. None of those was a metal or a magnet, or held hydrogen."}, "notes": ["The conductivity is a mean over directions, for the perfect lattice as it is at 0 K, whether or not that survives to this temperature.", "The force constants were fitted to the forces in 50 randomly displaced supercells, with Born charges found by perturbation theory with PBEsol+U, on the crystal as relaxed in that, with a U of 3.9 eV on Mn.", "The strongest bonds set the cubic forces' share, which says little of a loosely held atom.", "The carriers' medians are weighted by the heat that each mode carries, and that of the free path needn't be the product of the other two. These medians follow whichever modes still carry the heat, so more scattering can raise them.", "Branches are counted from the lowest at each wavevector.", "The phonons' mesh has 245 wavevectors, and a listed mode's share of the heat is that of all its equivalent wavevectors together. The modes nearest Γ also stand for the longer waves that the mesh misses, so their shares, and those of the lowest frequencies, depend on the mesh.", "Tunnelling between branches is in the conductivity, and is left out of the shares of the heat and of the medians.", "The crystal is taken as perfectly ordered, and any mixing of its elements on one kind of site, as in a solid solution, would usually lower the conductivity, and greatly if their masses differ widely.", "An element's sites are numbered in the order in which the structure lists them.", "The heat capacity and the diffusivity too are the vibrations' alone.", "Wavevectors q are in the reciprocal axes of the conventional cell.", "The remaining notes are on the crystal's structure and ground state.", "In our tests on oxides, the gap in r²SCAN with a U missed measured ones by 0.5 eV on average, and was about as often too wide as too narrow.", "r²SCAN+U can choose the wrong magnetic order, or give one to a crystal that really has none."], "caution": "The crystal's structure or ground state is in some doubt; see the notes after the results.", "structure": {"cell": {"a": 5.735, "c": 9.323}, "sites": [["Zn", "1a", 0, 0, 0], ["Zn", "2g", 0, 0.5, 0.2489], ["Mn", "1c", 0.5, 0.5, 0.5], ["Mn", "4j", 0.2489, 0, 0.3721], ["Mn", "4k", 0.2496, 0.5, 0.8763], ["O", "4j", 0.2271, 0, 0.6207], ["O", "4j", 0.2738, 0, 0.1278], ["O", "4k", 0.2222, 0.5, 0.635], ["O", "4k", 0.2742, 0.5, 0.1204]], "relaxed_in": "r²SCAN+U (U = 1.7 eV on Mn)", "starting_structure": "a calculated one from the Materials Project"}, "values": {"conductivity_W_per_m_K": 16, "conductivity_by_axis_W_per_m_K": {"a": 18, "b": 18, "c": 10}, "isotopically_pure_conductivity_W_per_m_K": 16, "conductivity_in_100_nm_grains_W_per_m_K": 8.2, "conductivity_by_axis_within_one_100_nm_grain_W_per_m_K": {"a": 10, "b": 10, "c": 4.6}, "frequency_below_which_heat_is_carried_in_100_nm_grains_cm-1": {"50%": 92, "90%": 312}, "percent_of_heat_by_the_lowest_three_branches_in_100_nm_grains": 56, "lattice_thermal_diffusivity_mm2_per_s": 5.4, "isochoric_heat_capacity_MJ_per_m3_K": 2.9, "heat_carriers": {"median_free_path_nm": 99, "median_speed_km_per_s": 3.3, "median_lifetime_ps": 23, "percent_of_heat_capacity_that_carries_half_the_heat": 0.72}, "frequency_below_which_heat_is_carried_cm-1": {"50%": 72, "90%": 230}, "percent_of_heat_by_frequency_cm-1": {"0 to 50": 23, "50 to 100": 53, "100 to 150": 12, "150 to 200": 2, "200 to 250": 1, "250 to 300": 4, "300 to 350": 1, "over 350": 4}, "percent_of_heat_by_branch": {"1": 23, "2": 30, "3": 21, "4": 6, "5": 3, "6": 1, "7 to 84": 16}, "modes_that_carry_the_most_heat": [{"branch": 3, "at": "q = (1/7, 0, 0)", "equivalent_wavevectors": 4, "frequency_cm-1": 61, "speed_km_per_s": 6.9, "lifetime_ps": 41, "percent_of_heat": 5.7}, {"branch": 2, "at": "q = (1/7, 0, 0)", "equivalent_wavevectors": 4, "frequency_cm-1": 30, "speed_km_per_s": 3.5, "lifetime_ps": 120, "percent_of_heat": 4.5}, {"branch": 2, "at": "q = (1/7, 1/7, 1/5)", "equivalent_wavevectors": 8, "frequency_cm-1": 57, "speed_km_per_s": 4.0, "lifetime_ps": 63, "percent_of_heat": 4.2}, {"branch": 3, "at": "q = (1/7, 0, 1/5)", "equivalent_wavevectors": 8, "frequency_cm-1": 75, "speed_km_per_s": 6.5, "lifetime_ps": 18, "percent_of_heat": 3.6}, {"branch": 1, "at": "q = (1/7, 0, 1/5)", "equivalent_wavevectors": 8, "frequency_cm-1": 33, "speed_km_per_s": 3.0, "lifetime_ps": 82, "percent_of_heat": 3.4}, {"branch": 2, "at": "q = (2/7, 1/7, 1/5)", "equivalent_wavevectors": 16, "frequency_cm-1": 74, "speed_km_per_s": 4.1, "lifetime_ps": 29, "percent_of_heat": 3.3}, {"branch": 1, "at": "q = (1/7, 0, 0)", "equivalent_wavevectors": 4, "frequency_cm-1": 22, "speed_km_per_s": 2.8, "lifetime_ps": 140, "percent_of_heat": 3.2}, {"branch": 2, "at": "q = (1/7, 1/7, 0)", "equivalent_wavevectors": 4, "frequency_cm-1": 52, "speed_km_per_s": 4.1, "lifetime_ps": 68, "percent_of_heat": 2.8}], "heat_capacity_weighted_anharmonic_linewidth_percent_of_frequency": 1.5, "cubic_forces_at_classical_thermal_displacements_percent_of_harmonic": 16, "four_phonon_percent_of_heat_carrying_phonons_scattering": 6, "tunnelling_percent_of_conductivity": 4}, "ground_state": {"method": "r²SCAN+U", "program": "dft", "energy_above_hull_meV_per_atom": 0, "magnetic_order": "ferrimagnetic", "kind_of_order_is_decided_in_this_method": false}, "notes_on_the_results": {"notes": ["The forces are those of the ferrimagnetic state that was calculated, at 0 K. Its spins or orbitals then have less symmetry than the crystal, so the fit averages the force constants over their domains, and misses the harmonic forces by 2.1%. Heat that the spins carry is left out, and so is their scattering of phonons. That scattering would lower the lattice's part, above all where the spins are disordered. In our test at 300 K, MnF₂, MnO and MnTe, and NiO and Fe₂O₃ with a U, came out at 0.7 to 1.4 times their measured conductivities, but Cr₂O₃ at 3.4 times.", "The conductivity would be 6% higher without four-phonon scattering, and unchanged in the relaxation-time approximation.", "Our own correction for the longest sound waves, which phono3py's mesh samples poorly, gives 15% of the conductivity.", "The grains' walls are taken to scatter every phonon. The conductivity in grains includes 0.64 W/(m K) of tunnelling, which was calculated again with the walls' scattering added to the modes' widths. The values by axis within one grain include tunnelling.", "Tunnelling isn't calculated again for the mean values without four-phonon scattering and with one isotope of each element, but is held at 0.64 W/(m K).", "By the fitted force constants, the lowest optical mode at Γ is 95 cm⁻¹, moving the atoms mostly perpendicular to c, with 49% of its kinetic energy on Mn (21% on Mn2 and 14% on Mn3), 33% on Zn (23% on Zn2 and 11% on Zn1) and 18% on O; and the lowest mode of the waves that double the cell, at Z, is 57 cm⁻¹, moving the atoms mostly perpendicular to c, with 47% of its kinetic energy on Mn (37% on Mn3), 28% on Zn (14% on Zn2 and 13% on Zn1) and 25% on O (10% on O2 and 10% on O4). A mode can be low because its atoms are heavy, so these shares needn't show which atom is held most loosely.", "A separate calculation of its harmonic spectrum, by frozen waves, found no imaginary mode at its own wavevectors.", "The remaining notes are on the crystal's structure and ground state.", "The magnetic order is undecided, since most of the net moment is that of Mn spins, alone or in chains or layers, on which the other spins' couplings largely cancel, and no order was obtained that differs only in that these alternate.", "In its magnetic order, a distortion strains the crystal by up to 0.4% and shifts atoms by up to 0.01 Å, which is averaged out in the structure that is given."]}, "run_times": {"this_property": ["Drawing of randomly displaced supercells: 2 s on 4 vCPUs (AMD EPYC).", "r²SCAN+U single point, 54 runs (spin-polarised): from 21 s (112 atoms, 4 k-points) to 5.7 min (140 atoms, 12 k-points) on 16 vCPUs, summing to 95 min.", "PBEsol+U single point, 2 runs (28 atoms, 30 k-points, spin-polarised): 40 to 43 s each on 4 vCPUs (Intel Xeon).", "PBEsol+U single point (28 atoms, 128 k-points, spin-polarised): 42 s on 16 vCPUs (Intel Xeon).", "PBEsol+U search for the lowest filling of the orbitals (28 atoms, 8 k-points, spin-polarised, light settings): 32 s on 4 vCPUs (Intel Xeon).", "PBEsol+U relaxation (28 atoms, 30 k-points, spin-polarised, 5 steps): 38 s on 16 vCPUs (Intel Xeon).", "PBEsol+U single point with band energies, 2 runs (28 atoms, 128 k-points, spin-polarised): 51 s (bands at 26 k-points) and 72 s (bands at 77 k-points) on 16 vCPUs (Intel Xeon).", "PBEsol+U DFPT permittivity and Born charges with their ground state (28 atoms, 72 k-points, further k-points of its own for the field's response, spin-polarised): 5.8 min on 16 vCPUs (Intel Xeon).", "phono3py and FourPhonon, phonon Boltzmann transport with three-phonon scattering and randomly sampled four-phonon processes, after a fit of force constants to given forces (28 atoms, 245 three-phonon q-points): 7.2 min on 16 vCPUs (AMD EPYC).", "Together these used 30 vCPU-hours."]}}